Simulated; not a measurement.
{"formula": "YInGeS4", "space_group": "P2_1", "property": "orbital make-up of the electronic states", "method": {"name": "r²SCAN+rVV10, with Löwdin's projections of the states", "program": "our DFT code", "known_error": "In our tests on 61 crystals, our DFT code and VASP agreed within 0.05 eV on a centre and 1 point on a share nine times in ten, but another choice of orbitals often changes a share by 10 to 60% of itself, and typically moves a centre by 0.1 eV, or by 0.3 for an early metal's d and 0.7 for a metal's p."}, "notes": ["Our DFT code projects the states on free atoms' orbitals, made orthogonal by Löwdin's method, and our own script averages over energy, so counts and shares are approximate.", "A shell's centre is the mean energy of the middle 80% of its filled states, over all its element's atoms, and its marks are the means around their 10% and 90% points. Its count includes its share of the bonds, so a formally empty shell has one too.", "Energies are from the valence-band top, and states are counted down to −17 eV. A shell may have gaps between its marks, so its centre is a mean and needn't be a level. Weight in a distant band can pull a mark far out, and the centre too.", "The shares of the highest filled and the lowest empty state are means over any states that are degenerate with them. Those within 0.3 eV can differ, since a flatter band nearby can outweigh that state.", "The rest of the states lies in shells that aren't named, such as most elements' outer s, or in no orbital, as between the atoms. Most metals' empty p shells aren't projected on, so their neighbours' counts and shares take in part of that weight.", "The d shell of Y is wide enough to take in part of the neighbours' states, so its weight in the filled states can be too high.", "These states are calculated without spin–orbit coupling, which would split In 5p.", "The remaining notes are on the crystal's structure and ground state.", "The gap in r²SCAN+rVV10 is typically 20 to 30% too narrow, by our tests."], "values": {"filled_shells": {"Y 4d": {"electrons_per_atom": 1.7, "centre_eV": null, "lower_mark_eV": null, "upper_mark_eV": -1.4}, "In 5s": {"electrons_per_atom": 1.9, "centre_eV": -2.63, "lower_mark_eV": -5.3, "upper_mark_eV": -0.5}, "In 5p": {"electrons_per_atom": 0.9, "centre_eV": null, "lower_mark_eV": null, "upper_mark_eV": -1.3}, "Ge 4s": {"electrons_per_atom": 1.2, "centre_eV": -10.55, "lower_mark_eV": -14.6, "upper_mark_eV": -6.7}, "Ge 4p": {"electrons_per_atom": 2.2, "centre_eV": null, "lower_mark_eV": null, "upper_mark_eV": -3.1}, "S 3p": {"electrons_per_atom": 4.6, "centre_eV": -2.79, "lower_mark_eV": -5.4, "upper_mark_eV": -1.2}}, "shares_within_0.3_eV_of_the_valence_band_top_percent": {"S 3p": 52, "In 5s": 38, "Y 4d": 3, "In 5p": 2, "Ge 4p": 1, "the rest": 3}, "shares_within_0.3_eV_of_the_conduction_band_bottom_percent": {"Y 4d": 27, "Ge 4s": 24, "S 3p": 22, "In 5p": 16, "Ge 4p": 2, "In 5s": 1, "the rest": 9}, "shares_of_the_highest_filled_state_percent": {"S 3p": 54, "In 5s": 37, "Y 4d": 3, "Ge 4p": 1, "In 5p": 1, "Ge 4s": 1, "the rest": 3}, "shares_of_the_lowest_empty_state_percent": {"Ge 4s": 29, "Y 4d": 24, "S 3p": 22, "In 5p": 14, "Ge 4p": 1, "the rest": 10}}, "structure": {"cell": {"a": 6.434, "b": 6.637, "c": 8.433, "beta": 108.14}, "sites": [["Y", "2a", 0.2287, 0, 0.0527], ["In", "2a", 0.2756, -0.03, 0.5702], ["Ge", "2a", 0.2192, 0.5314, 0.8194], ["S", "2a", 0.0109, 0.2612, 0.7916], ["S", "2a", 0.0276, 0.275, 0.224], ["S", "2a", 0.424, 0.5431, 0.6539], ["S", "2a", 0.4347, 0.5927, 0.0781]], "relaxed_in": "r²SCAN+rVV10", "starting_structure": "a calculated one from the Open Quantum Materials Database"}, "ground_state": {"method": "r²SCAN+rVV10", "program": "our DFT code", "energy_above_hull_meV_per_atom": 113, "magnetic_order": "none"}, "notes_on_the_results": {"notes": ["Part of Y 4d lies far down, among the s bands, which pull its lower mark down to −12.5 eV, and can pull its centre too, which comes out at −4.04 eV, so neither is given as a value.", "Part of In 5p lies far down, among the s bands, which pull its lower mark down to −13.4 eV, and can pull its centre too, which comes out at −4.71 eV, so neither is given as a value.", "Part of Ge 4p lies far down, among the s bands, which pull its lower mark down to −12.9 eV, and can pull its centre too, which comes out at −6.97 eV, so neither is given as a value."]}, "run_times": {"this_property": ["Our DFT code, r²SCAN+rVV10 single point with density of states (14 atoms, 48 k-points, 567-point k-mesh for the density of states): 55 s on 16 vCPUs (AMD EPYC)."]}}